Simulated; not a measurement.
{"formula": "GdAlO3", "space_group": "Pnma", "property": "relaxed structure and ground state", "method": {"name": "optB88-vdW", "program": "VASP 6.6.1", "in_general": "The crystal is relaxed with density functional theory in VASP, a plane-wave PAW code, using optB88-vdW, a nonlocal van der Waals functional, with spin. DFT starts from a learned potential's guess (PET-MAD or PET-OMat) where that lies near the starting structure, and from the starting structure too where the guess goes far. A few collinear magnetic orders are tried wherever a moment survives, and the relaxation keeps the starting symmetry unless such an order lowers it. All this is at 0 K, for perfectly ordered crystals, without zero-point energy, spin–orbit coupling or a Hubbard U. VASP gives the energies, forces and stresses, and our own optimiser moves the atoms and the cell, with the stress corrected for the finite cutoff."}, "structure": {"cell": {"a": 5.344, "b": 7.484, "c": 5.272}, "sites": [["Gd", "4c", 0.0416, 0.25, 0.4907], ["Al", "4a", 0, 0, 0], ["O", "4c", 0.4837, 0.25, 0.576], ["O", "8d", 0.2129, 0.5404, 0.7132]], "relaxed_in": "optB88-vdW", "starting_structure": "a measured one from the Crystallography Open Database", "before_relaxation": {"space_group": "Pnma", "cell": {"a": 5.305, "b": 7.449, "c": 5.254}, "sites": [["Gd", "4c", 0.0378, 0.25, 0.4919], ["Al", "4a", 0, 0, 0], ["O", "4c", 0.4861, 0.25, 0.5721], ["O", "8d", 0.215, 0.5382, 0.7153]]}}, "values": {"volume_Å3_per_atom": 10.54, "density_g_per_cm3": 7.31, "formation_energy_eV_per_atom": -3.602, "band_gap_eV": 3.22, "least_direct_gap_eV": 3.22, "magnetic_order": "antiferromagnetic", "net_spin_moment_μB_per_formula_unit": 0.0, "largest_atomic_spin_moment_μB": 6.8}, "measured": ["Measured at 295 K: a = 5.305 Å, b = 7.449 Å and c = 5.254 Å (Acta Crystallographica C, 2004; COD 2014561). The relaxed volume is 1.6% larger. In the measured cell, the relaxed fractional coordinates put every atom within 0.03 Å of its measured place."], "notes_on_the_results": {"notes": ["Relaxed GdAlO₃: space group Pnma, 20 atoms in the primitive cell, 10.54 Å³ per atom, 7.31 g/cm³", "Neighbours: Gd has 10 O (8 at 2.31 to 2.63 and 2 at 3.00 to 3.02 Å) [2 more O at 3.20 Å]. Al has 6 O (4 at 1.92 and 2 at 1.93 Å) [AlO₆ octahedron]. O1 has 2 Al at 1.92 Å (155° apart) and 4 Gd (2 at 2.31 to 2.41 and 2 at 3.00 to 3.02 Å). O2 has 2 Al at 1.92 and 1.93 Å (155° apart) and 3 Gd (1 at 2.34, 1 at 2.51 and 1 at 2.63 Å). The shortest Gd–Al distance is 3.08 Å, Gd–Gd 3.69 Å and Al–Al 3.74 Å.", "Formation energy: −3.602 eV per atom, from hcp Gd (space group P6_3/mmc, antiferromagnetic in optB88-vdW, unlike the real metal), fcc Al (space group Fm-3m) and O₂ molecules.", "Magnetism: antiferromagnetic, with no net moment. Spins are opposed in all of the Gd–Gd pairs at 3.69 Å and in all at 3.77 Å. The spins form alternating (110) layers, 2.2 Å apart. The pairs that O bridges at over 140° are Gd–O–Gd at 5.09 to 5.34 Å (161 to 166°), all parallel. The moments within atomic spheres, whose radii are about 0.4 of each atom's shortest bond and so grow with it, are Gd ±6.80 μB.", "This is the lowest state found from 13 collinear starts. On the structure relaxed from parallel spins, rougher runs with fewer k-points give the states these energies in meV per Gd, by the share of Gd–Gd pairs that are opposed: this order (all at 3.69 Å, all at 3.77 Å, none at 5.09 Å, none at 5.27 Å and none at 5.34 Å), −3.6; half at 3.69 Å, all at 3.77 Å, half at 5.09 Å, all at 5.27 Å and all at 5.34 Å, −3.4; all at 3.69 Å, half at 3.77 Å, half at 5.09 Å, all at 5.27 Å and none at 5.34 Å, −3.3; half at 3.69 Å, half at 3.77 Å, half at 5.09 Å, all at 5.27 Å and all at 5.34 Å, −3.1; parallel, 0. With the full k-points, and relaxed only where that promised a gain, this state lies 3.6 meV per Gd below parallel spins. This order promised next to none, so its structure is the one to which the parallel start relaxed. The list leaves out further states, from −3.1 up.", "Band gap (optB88-vdW): 3.22 eV, direct, at Γ. The conduction bands are as low at the zone-boundary point k = (0.5, 0, 0), to within 0.01 eV. Here k is in the reciprocal axes of the conventional cell."]}, "run_times": {"this_calculation": ["VASP, optB88-vdW single point, 19 runs (spin-polarised): from 35 s (20 atoms, 24 k-points, light settings) to 6.7 min (40 atoms, 16 k-points, light settings) on 32 vCPUs, summing to 60 min.", "The learned potential PET-OMat, finite-difference Hessian to precondition DFT's relaxation (20 atoms): 12 s on 4 vCPUs (AMD EPYC).", "VASP, optB88-vdW relaxation (20 atoms, 24 k-points, spin-polarised, 3 steps): 4.3 min on 32 vCPUs (AMD EPYC).", "VASP, optB88-vdW single point with band energies (20 atoms, 96 k-points, bands at 102 k-points, spin-polarised): 9.5 min on 32 vCPUs (AMD EPYC).", "Together these used 40 vCPU-hours."]}}